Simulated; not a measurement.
{"formula": "As2S5", "space_group": "C2/c", "property": "point defect", "of": {"defect": "S vacancy", "site": ["S", "8f", 0.223, 0.077, 0.665]}, "method": {"name": "r²SCAN+rVV10 supercell at one k-point, searched from several starting structures in PBEsol, corrected for its size, and set against HSE06's band edges", "program": "VASP 6.6.1, with our DFT code for the band edges and the permittivity, and pydefect 0.10.1 for the correction", "known_error": "Seven anion vacancies' levels were 0.6 eV from measured ones on average; formation energies were 0.5 eV off for Schottky and Frenkel pairs, nearly all in halides, and a like calculation of neutral oxygen vacancies was 0.8 eV off."}, "notes": ["Charges from +4 to 0 were calculated, in a supercell of 56 atoms whose images lie 10.6 Å apart. There, at one mean-value k-point, away from Γ, VASP relaxed 15 defect structures with PBEsol, and then, with r²SCAN+rVV10, the best at each charge that the defect held. A relaxation stops, often at its first step in the second functional, once it is predicted to gain under 4 meV more in the first or 8 meV in the second, and that gain is counted. One that runs out of steps may have up to 50 meV left. The size correction (after Kumagai and Oba) uses a static permittivity of 5.5 to 15.6 by axis. Of two sites it is on the one that is lowest at a charge of +2, by 0.02 eV in PBEsol. Its other charges were started only there, and on another site its levels may differ.", "The remaining notes are on the crystal's structure and ground state.", "The gap in r²SCAN+rVV10 is typically 20 to 30% too narrow, by our tests."], "caution": "Some of these results are doubtful; see the notes after them.", "structure": {"cell": {"a": 14.224, "b": 8.616, "c": 6.201, "beta": 112.05}, "sites": [["As", "8f", 0.1263, 0.0888, 0.2716], ["S", "4e", 0, 0.9137, 0.25], ["S", "8f", 0.0399, 0.4197, 0.4195], ["S", "8f", 0.223, 0.077, 0.665]], "relaxed_in": "r²SCAN+rVV10", "starting_structure": "a calculated one from the Open Quantum Materials Database"}, "values": {"stable_charges": null, "transition_levels": null, "formation_energy_with_fermi_level_at_valence_band_top_eV": null, "formation_energy_with_fermi_level_in_mid_gap_eV": null}, "ground_state": {"method": "r²SCAN+rVV10", "program": "our DFT code", "energy_above_hull_meV_per_atom": 67, "magnetic_order": "none"}, "notes_on_the_results": {"notes": ["The band edges are HSE06's, by our DFT code, 2.2 eV apart. Aligned by the mean electrostatic potential, HSE06's valence-band top lies 0.36 eV below r²SCAN+rVV10's, and its conduction-band bottom 0.26 eV above r²SCAN+rVV10's, whose gap is 1.57 eV with the supercell's settings. Unless it is said below, a deep level stays put while those edges move, so its depth changes by that edge's shift.", "The defect's levels aren't settled, since at a charge of +4, +3, +2, +1 and 0 the whole cell rearranged. Started from the same rearrangement, the perfect supercell gains nothing that matters in PBEsol, so the rearrangement is the defect's own, and reaches too far for this cell.", "The study goes on without counting those runs of the defect, so none of the numbers below is settled. That leaves no calculated state at a charge of +4, +3, +1 and 0, though one there may be stable. It may lie far lower, so any formation energy below may be far too high, and any charge beyond those that were calculated is a guess. As the Fermi level rises through the gap, the defect's charge goes from +2 to +1, then 0. (+2/+1) isn't settled: at a charge of +1, a state that holds its electron may be missing. (+1/0) isn't settled: at a charge of +1, a state that holds its electron may be missing. It isn't known whether the defect can turn negative. But one of the defect's orbitals is on the border between those that move with their band edge and those that don't, which leaves its formation energy unsettled.", "At a charge of +2, its 2 nearest As (at first 2.25 to 2.31 Å away) move by 0.2 to 0.6 Å outwards, and one As and one S have formed a bond of 2.56 Å.", "Formation energy, not settled: 2.36 eV with the Fermi level in mid-gap (0.17 eV at the valence-band top and 4.20 eV or less at the conduction-band bottom), under the conditions of growth that favour the defect most, with a chemical potential, counted from the element at 0 K, of 0.00 eV for S, in equilibrium with elemental S. These energies put the crystal 67 meV per atom above its competing phases of other formulas, so it is taken as level with them, which narrows the chemical potentials' range or fixes them.", "At a charge of +4, +3, +2, +1 and 0 at least one starting structure didn't settle, or rearranged the whole cell, and is left out. It didn't settle on every site, so a lower one may have been missed.", "These further numbers aren't settled. States at a charge of +2, +1 and 0 aren't counted, since the whole cell rearranged. If they are counted, then by r²SCAN+rVV10's own states, at +2, +1 and 0, (+2/+1) lies 0.61 eV above the valence-band top, and (+1/0) lies 0.81 eV above the valence-band top. The formation energy in mid-gap is then 1.00 eV, under the conditions of growth that favour the defect most."]}, "run_times": {"this_property": ["Our DFT code, r²SCAN single point (14 atoms, 30 k-points): 8 s on 4 vCPUs (AMD EPYC).", "Our DFT code, r²SCAN single point (14 atoms, 126 k-points): 7 s on 16 vCPUs (AMD EPYC).", "Our DFT code, r²SCAN single point with band energies, 2 runs (14 atoms, 30 k-points): 7 s (bands at 41 k-points) and 9 s (bands at 77 k-points) on 16 vCPUs (AMD EPYC).", "Our DFT code, HSE06 single point with band energies (14 atoms, 30 k-points, bands at 4 k-points): 2.0 min on 16 vCPUs (AMD EPYC).", "Our DFT code, r²SCAN single point with band energies (14 atoms, 60 k-points, bands at 4 k-points): 12 s on 4 vCPUs (AMD EPYC).", "Our DFT code, r²SCAN DFPT Γ-point phonons, permittivity and Born charges with their ground state (14 atoms, 50 k-points, further k-points of its own for the field's response): 76 s on 16 vCPUs (AMD EPYC).", "pydefect, finite-size charge corrections, 16 runs: 2 to 3 s each on 4 vCPUs, summing to 40 s.", "Its runs, timed or not, include those on the perfect crystal, and any on an element, but not those behind its hull of competing phases."]}}